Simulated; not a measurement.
{"formula": "GeO2", "space_group": "P4_12_12", "property": "point defect", "of": {"defect": "F on O's site"}, "method": {"name": "HSE06 supercell at one k-point, with the atoms held where r²SCAN left them after a search in PBEsol, and corrected for its size", "program": "VASP 6.6.1, with our DFT code for the band gap and the permittivities, and pydefect 0.10.1 for the correction"}, "notes": ["Charges from +1 to −1 were calculated, in a supercell of 48 atoms whose images lie 10.0 Å apart. There, at one mean-value k-point, away from Γ, VASP relaxed eleven defect structures with PBEsol, and then, with r²SCAN, the best at each charge that the defect held. A relaxation stops, often at its first step in the second functional, once it is predicted to gain under 4 meV more in the first or 8 meV in the second, and that gain is counted. One that runs out of steps may have up to 50 meV left. The size correction (after Kumagai and Oba) uses a static permittivity of 4.7 to 5.7 by axis.", "Only the nearest neighbours are listed, so longer bonds may be left out.", "The remaining notes are on the crystal's structure and ground state.", "The gap in r²SCAN is typically 20 to 30% too narrow, by our tests."], "caution": "Some of these results are doubtful; see the notes after them.", "structure": {"cell": {"a": 4.98, "c": 7.11}, "sites": [["Ge", "4a", 0.1742, 0.1742, 0], ["O", "8b", 0.1671, 0.7742, 0.4573]], "relaxed_in": "r²SCAN", "starting_structure": "a calculated one from the Materials Project"}, "values": {"host_band_gap_eV": 5.45, "stable_charges": [1, -1], "transition_levels": [{"charges": "+1/-1", "above_valence_band_eV": 3.93, "below_conduction_band_eV": 1.52}]}, "ground_state": {"method": "r²SCAN", "program": "our DFT code", "energy_above_hull_meV_per_atom": 72, "magnetic_order": "none"}, "notes_on_the_results": {"notes": ["VASP then ran HSE06 on three of the defect's structures and on the perfect cell, with the atoms held. Those are the states that were stable in r²SCAN or might become so, and the hybrid hasn't tested any other charge. The valence-band top is the perfect cell's highest level, moved by r²SCAN's step from its k-point to the true top, and the gap of 5.4 eV is HSE06's by our DFT code.", "As the Fermi level rises through the gap, the defect's charge goes from +1 to −1. (+1/−1) lies 3.93 eV above the valence-band top and 1.52 eV below the conduction-band bottom. It takes more than one electron at once (negative U), and there the charge 0 lies 0.46 eV higher.", "Counting from the valence-band top, the study from r²SCAN's energies, in the same gap, has (+1/−1) at 3.86 eV.", "At a charge of +1, it has 2 Ge at 1.88 to 1.92 Å, where O had 2 Ge at 1.75 Å. At a charge of −1, it has 1 Ge at 1.84 Å, where O had 2 Ge at 1.75 Å (of which 1 Ge is now 2.88 Å away), and lies 1.4 Å off the site.", "HSE06 often makes so wide a gap too narrow, by a few tenths of an eV or, in the widest, by over 2 eV, so levels may lie further from one edge or both than is given, and one just inside the true gap may be missed.", "The remaining notes are on the crystal's structure and ground state.", "The crystal lies 72 meV per atom above another structure of this formula, one from the Materials Project in space group P4_2/mnm."], "on_the_method": {"known_error": "Twenty donors' levels were 0.13 eV from measured ones on average, but the eight deeper than 0.1 eV were 0.3 off and the worst 1.2."}}, "run_times": {"this_property": ["Our DFT code, r²SCAN single point (12 atoms, 64 k-points): 4 s on 4 vCPUs (AMD EPYC 9R45).", "Our DFT code, HSE06 single point (12 atoms, 32 k-points): 11 s on 16 vCPUs (AMD EPYC).", "Our DFT code, r²SCAN single point with band energies (12 atoms, 108 k-points, bands at 4 k-points): 6 s on 4 vCPUs (Intel Xeon 6975P-C).", "Our DFT code, r²SCAN DFPT Γ-point phonons, permittivity and Born charges with their ground state (12 atoms, 64 k-points, further k-points of its own for the field's response): 24 s on 16 vCPUs (AMD EPYC).", "pydefect, finite-size charge corrections, 12 runs: 2 to 3 s each on 4 vCPUs, summing to 26 s.", "Its runs, timed or not, include those on the perfect crystal, and the semilocal search for the defect's structures."]}}